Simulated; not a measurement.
{"formula": "Cu3RhF8", "space_group": "P1", "property": "relaxed structure and formation energy", "method": {"name": "r²SCAN+U (U = 3 eV on Cu)", "program": "dft", "known_error": "On oxides, oxysalts and halides of mono- and divalent Cu in our tests, each left out of the fit of its elements' energies, it missed measured formation enthalpies by 0.02 eV per atom on average. Its competing phases and elements may have used any of our builds. Put on one zero, their energies agreed within 0.13 meV per atom in nine of ten, but about one magnetic run in fifty ended in another state."}, "notes": ["A learned potential took the relaxation's first steps, and DFT finished it. No distortion of lower symmetry was looked for, except any that an order of spins or orbitals brings, so the crystal may be unstable against one.", "The hull is built from a list of measured and predicted phases of these elements, in the same method. Most of those were relaxed by a learned potential and then loosely by DFT, which in a few left the potential's cell as it was.", "The energies of the metals with a U, and of O₂, F₂ and Cl₂, each have a shift that is fitted to measured formation enthalpies.", "A label such as Cu1 counts that element's sites, in the structure's order.", "The formation energy is relative to Cu's fitted energy, fcc Rh and F₂'s fitted energy.", "Our list of phases has no other structure of this formula, so none was compared.", "In our tests on five chlorides and bromides, the gap in r²SCAN with a U was up to 1.5 eV too narrow. We have tested no fluoride, whose gap may be several eV too narrow.", "r²SCAN+U can choose the wrong magnetic order, or give one to a crystal that really has none.", "Where Cu is beyond divalent, the gap and the moments can be false: r²SCAN with a U gave both to LaCuO₃, whose films are paramagnetic metals (Wang et al., arXiv:2504.07369, 2025).", "With a U, an order of the d orbitals can distort a crystal far more than it really does."], "caution": "Some of these results are doubtful; see the notes after them.", "structure": {"cell": {"a": 5.378, "b": 5.406, "c": 6.172, "alpha": 86.31, "beta": 86.83, "gamma": 63.1}, "sites": [["Cu", "1a", 0, 0, 0], ["Cu", "1a", 0.0042, 0.4781, 0.4815], ["Cu", "1a", 0.498, 0.4991, 0.2412], ["Rh", "1a", 0.4817, 0.5055, 0.7512], ["F", "1a", 0.0739, 0.7312, 0.7706], ["F", "1a", 0.0993, 0.7131, 0.2464], ["F", "1a", 0.4284, 0.2747, 0.5378], ["F", "1a", 0.4641, 0.2811, 0.0102], ["F", "1a", 0.4958, 0.7595, 0.9584], ["F", "1a", 0.5453, 0.7011, 0.4831], ["F", "1a", 0.8901, 0.2807, 0.2208], ["F", "1a", 0.8966, 0.281, 0.7465]], "relaxed_in": "r²SCAN+U (U = 3 eV on Cu)", "before_relaxation": {"source": "a calculated one from the Alexandria database", "space_group": "C222", "cell": {"a": 5.456, "b": 9.565, "c": 6.302}, "sites": [["Cu", "2a", 0, 0, 0], ["Cu", "4k", 0.25, 0.25, 0.7596], ["Rh", "2d", 0, 0, 0.5], ["F", "4g", 0, 0.203, 0], ["F", "4h", 0, 0.2106, 0.5], ["F", "8l", 0.2451, 0.0148, 0.7349]]}}, "values": {"formation_energy_eV_per_atom": -1.684, "energy_above_hull_meV_per_atom": 131, "band_gap_eV": 0.06, "gap_is_direct": true, "least_direct_gap_eV": 0.06, "density_g_per_cm3": 4.64, "volume_Å3_per_atom": 13.3, "magnetic_order": "ferromagnetic", "kind_of_order_is_decided_in_this_method": false, "net_moment_μB_per_formula_unit": 2.0, "dimensions_of_bonding": 3, "is_polar": true, "nearest_neighbours_Å": {"Cu–F": 1.9, "Rh–F": 1.96}, "neighbours": {"Cu1": "6 F (4 at 1.97 to 2.02 and 2 at 2.39 to 2.58 Å)", "Cu2": "6 F at 2.06 to 2.46 Å [CuF₆ octahedron, uneven bonds, angles 75 to 112°]", "Cu3": "6 F at 1.90 to 2.24 Å [CuF₆ octahedron, uneven bonds, angles 77 to 102°]", "Rh": "6 F at 1.96 to 2.00 Å [RhF₆ octahedron, angles 83 to 96°]", "F1 and F4": "1 Rh at 1.97 Å and 2 Cu (1 at 1.97 to 1.99 and 1 at 2.46 to 2.58 Å)", "F2": "3 Cu (1 at 1.92, 1 at 2.01 and 1 at 2.06 Å)", "F3, F5 and F6": "1 Rh at 1.96 to 2.00 Å and 2 Cu at 2.00 to 2.39 Å", "F7": "3 Cu (1 at 1.90, 1 at 1.97 and 1 at 2.24 Å, the nearest two 112° apart)", "F8": "1 Rh at 2.00 Å and 2 Cu at 2.02 and 2.09 Å"}, "shortest_distances_of_other_pairs_Å": {"Cu–Cu": 3.01, "Cu–Rh": 3.03}, "lowest_mixture_of_other_formulas": [{"formula": "CuF2", "space_group": "P2_1/c", "share_of_atoms": 0.75, "formation_energy_eV_per_atom": -1.878, "structure_is_from": "the Materials Project"}, {"formula": "RhF3", "space_group": "R-3c", "share_of_atoms": 0.222, "formation_energy_eV_per_atom": -1.827, "structure_is_from": "the Materials Project"}, {"formula": "Rh", "share_of_atoms": 0.028}], "energy_above_that_mixture_meV_per_atom": 131}, "notes_on_the_results": {"notes": ["The crystal's relaxation began in space group C222 with 12 atoms in the primitive cell, and didn't keep that symmetry.", "Through their 6 F, Cu1 and Cu2 each share edges with 2 Cu and 2 Rh, and corners with 4 Cu (Cu–F–Cu 150 to 162°). Through its 6 F, Cu3 shares edges with 4 Cu and 2 Rh. Through its 6 F, Rh shares edges with 6 Cu.", "The magnetic order is undecided, since the lowest states are too close to rank with confidence.", "Occupations of the d shells' natural orbitals, out of 1 for each spin, with U = 3 eV on Cu: Cu3, majority 1.00 × 3, 0.99 × 2 and minority 1.00 × 3, 0.99, 0.23; Cu1, majority 1.00 × 3, 0.99 × 2 and minority 1.00 × 3, 0.99, 0.45; Cu2, majority 1.00 × 3, 0.99 × 2 and minority 1.00 × 3, 0.98, 0.74.", "The electrons with a U may settle in several states, and this is the lowest that a search found in this cell. The orbitals with a U have less symmetry than the starting structure, and the atoms were free to follow.", "The band gap is direct, at the zone-boundary point k = (0, 0.5, 0). Both edges of the gap belong to the minority spin. The conduction bands are as low at the zone-boundary point k = (0.5, 0, 0.5), to within 0.01 eV. Here k is in the reciprocal axes of the conventional cell."]}, "run_times": {"relaxation_and_ground_state": ["The learned potential PET-MAD, first guess at the structure, which DFT may not use (12 atoms): 19 s on 4 vCPUs (AMD EPYC).", "r²SCAN+U single point, 11 runs (12 atoms): from 10 s (180 k-points, light settings) to 38 s (60 k-points, spin-polarised) on 4 vCPUs (AMD EPYC), summing to 4.3 min.", "r²SCAN+U single point, 38 runs: from 13 s (12 atoms, 180 k-points, light settings) to 6.1 min (48 atoms, 144 k-points, spin-polarised) on 16 vCPUs (AMD EPYC), summing to 37 min.", "r²SCAN+U search for the lowest filling of the orbitals, 3 runs (spin-polarised, light settings): from 61 s to 2.7 min (both of those: 12 atoms, 3×3×3 k-mesh) on 4 vCPUs (AMD EPYC), summing to 5.5 min.", "r²SCAN+U relaxation, 6 runs (spin-polarised): from 36 s (12 atoms, 252 k-points, 2 steps) to 33 min (48 atoms, 144 k-points, 24 steps) on 16 vCPUs (AMD EPYC), summing to 60 min.", "r²SCAN+U single point with band energies, 3 runs (12 atoms, 576 k-points, spin-polarised): from 56 s (bands at 15 k-points) to 86 s (bands at 684 k-points) on 16 vCPUs (AMD EPYC), summing to 3.4 min.", "Together these used 28 vCPU-hours."]}}